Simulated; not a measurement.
{"formula": "GaMoSbO6", "space_group": "P4_2nm", "property": "effective masses", "method": {"name": "r²SCAN without spin–orbit coupling or phonons, as the bare bands' conductivity masses, averaged over each edge's carriers at 300 K", "program": "The DFT code and BoltzTraP2 26.3.1", "known_error": "We have no test on magnets or on bands as narrow as its electrons' and holes', whose masses depend strongly on the functional, and whose real carriers often hop as small polarons."}, "notes": ["A carrier's mass is the harmonic mean over directions.", "The distance to the next band is the least at one k-point, among the states within 0.1 eV of the edge.", "The masses are averaged over magnetic domains.", "Spin–orbit coupling on its heavy atoms can change the masses markedly.", "The moments are held in their order, which a real crystal may have lost at 300 K. Another order, even of nearly the same energy, can halve or double a heavy mass.", "The remaining notes are on the crystal's structure and ground state.", "r²SCAN can choose the wrong magnetic order, or give one to a crystal that really has none."], "caution": "Some of these results are doubtful; see the notes after them.", "values": {"electron_mass_mₑ": 8.0, "electron_masses_by_direction_mₑ": {"in the ab plane": 9.5, "along c": 6.1}, "electron_density_of_states_mass_mₑ": 5.8, "effective_density_of_conduction_states_at_300_K_per_cm3": 3.5e+20, "distance_to_the_next_conduction_band_of_its_spin_eV": 0.0, "hole_mass_mₑ": 6.9, "hole_masses_by_direction_mₑ": {"in the ab plane": 5.5, "along c": 14}, "hole_density_of_states_mass_mₑ": 8.2, "effective_density_of_valence_states_at_300_K_per_cm3": 5.9e+20, "distance_to_the_next_valence_band_of_its_spin_eV": 0.0}, "structure": {"cell": {"a": 4.621, "c": 9.297}, "sites": [["Ga", "2a", 0, 0, 0], ["Mo", "2a", 0, 0, 0.3324], ["Sb", "2a", 0, 0, 0.6658], ["O", "4c", 0.194, 0.194, 0.8331], ["O", "4c", 0.1958, 0.1958, 0.1629], ["O", "4c", 0.1976, 0.1976, 0.5016]], "relaxed_in": "r²SCAN", "starting_structure": "a calculated one from the Alexandria database"}, "ground_state": {"method": "r²SCAN", "program": "dft", "energy_above_hull_meV_per_atom": 60, "magnetic_order": "antiferromagnetic"}, "notes_on_the_results": {"notes": ["The gap of these bands, 0.51 eV, is well under HSE06's, 1.87, but HSE06 can overstate the gaps of such compounds, so either may be the nearer.", "The real crystal may be a metal, without these band edges.", "The magnetic cell is twice as large as the crystal's primitive cell. That folds the bands, so the next band can be the same one, brought from another wavevector.", "The remaining notes are on the crystal's structure and ground state.", "In its magnetic order, a distortion strains the crystal by up to 0.6% and shifts atoms by up to 0.02 Å, which is averaged out in the structure that is given.", "Without a U, the gap in r²SCAN of a compound with moments on an open d shell can be several times too narrow."]}, "run_times": {"this_property": ["r²SCAN single point with band energies, 6 runs (36 atoms, 96 k-points, spin-polarised): from 44 s (bands at 1 k-point) to 4.7 min (bands at 320 k-points) on 16 vCPUs (AMD EPYC), summing to 17 min.", "BoltzTraP2, band interpolation and Boltzmann transport (36 atoms, 10 bands, 277 irreducible k-points): 5 s on 4 vCPUs (Intel Xeon).", "Together these used 4.5 vCPU-hours."]}}